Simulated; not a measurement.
{"series": "A surface atom desorbs with its end groups (the surface: Si(100)-(2×1), with one Cl on each dimer atom; the site: 1; the atom's end groups: Cl₂; the atom's bonds to the solid: 2; the earlier steps: 1 × Cl₂; what leaves with it: Cl₂)", "what_changes": "the atom's replaced neighbours", "about": "These values are gathered from the members' own records, and the series may have further members that aren't given here. A pair of members is compared in the methods that have both. The methods disagree on it if two put it in opposite orders, each by more than any stated margin, and it's otherwise too close to tell if one is within that margin. Signs are counted likewise. A percentage is null where the mean size is within the margin. Agreement between methods doesn't show that they're right.", "quantities": [{"quantity": "the barrier from the lowest earlier minimum on the surface to the saddle, in eV", "methods_and_checks": ["Plane-wave PAW DFT on slabs in the DFT code, with no zero-point terms. A learned potential proposed the structures, r²SCAN+rVV10 converged them, and any other method is a single point on those. Against seven measured activation energies of eliminations from silanes, halodisilanes and germanes in the gas, r²SCAN+rVV10 with zero-point terms was off by 0.18 eV on average (8%), and missed our mark on the changes between like reactions (0.28 eV off, or about 100% of their mean size). On those molecules ωB97M-V (7%) and CCSD(T) (5%) met our marks. Taking SiF₂, SiCl₂, GeCl₂ or GeBr₂ out of a whole dimer on a perfect (100) terrace needed about twice the energy that their measured desorption temperatures imply (2.1 eV or 93% more, for an assumed prefactor of 10¹⁴ per second), which missed our mark, so a real face probably loses them by another route. RPBE has no dispersion term, so can put a state that dispersion binds, as it does a large adsorbed molecule, far too high. The methods' agreement is therefore also counted without it."], "members": [{"member": "1 Ge", "note": "No path was found. Its layer is crowded, and the value includes that strain or its relief."}, {"member": "2 Ge", "note": "Its own record lists a doubt. Its layer is crowded, and the value includes that strain or its relief.", "r²SCAN+rVV10": 1.14, "HSE06-D3(BJ)": 1.17, "rev-vdW-DF2": 0.72, "RPBE": 0.16}, {"member": "3 Ge", "note": "Its own record lists a doubt. Its saddle is very loose, or another motion's. Its layer is crowded, and the value includes that strain or its relief.", "r²SCAN+rVV10": 1.11, "HSE06-D3(BJ)": 1.17, "rev-vdW-DF2": 0.66, "RPBE": 0.01}, {"member": "none", "note": "Its own record lists a doubt. Its layer is crowded, and the value includes that strain or its relief.", "r²SCAN+rVV10": 1.46, "HSE06-D3(BJ)": 1.48, "rev-vdW-DF2": 1.09, "RPBE": 0.53}], "agreement": {"margin": 0.03, "all methods but RPBE": {"on_each_member's_sign": {"agree": 3, "disagree": 0}, "on_each_pair's_order": {"agree": 2, "disagree": 0, "too_close_to_tell": 1}}, "all methods": {"on_each_member's_sign": {"agree": 2, "disagree": 0, "too_close_to_tell": 1}, "on_each_pair's_order": {"agree": 2, "disagree": 0, "too_close_to_tell": 1}}, "HSE06-D3(BJ) against r²SCAN+rVV10": {"on_each_member's_sign": {"agree": 3, "disagree": 0}, "on_each_pair's_order": {"agree": 2, "disagree": 0, "too_close_to_tell": 1}, "mean_difference": 0.0367, "mean_absolute_difference_as_percent_of_the_mean_size": 3.0, "mean_absolute_difference_in_changes_between_members_as_percent_of_their_mean_size": 11.4}, "rev-vdW-DF2 against r²SCAN+rVV10": {"on_each_member's_sign": {"agree": 3, "disagree": 0}, "on_each_pair's_order": {"agree": 2, "disagree": 0, "too_close_to_tell": 1}, "mean_difference": -0.413, "mean_absolute_difference_as_percent_of_the_mean_size": 33.4, "mean_absolute_difference_in_changes_between_members_as_percent_of_their_mean_size": 22.9}, "RPBE against r²SCAN+rVV10": {"on_each_member's_sign": {"agree": 2, "disagree": 0, "too_close_to_tell": 1}, "on_each_pair's_order": {"agree": 2, "disagree": 0, "too_close_to_tell": 1}, "mean_difference": -1.0, "mean_absolute_difference_as_percent_of_the_mean_size": 81.1, "mean_absolute_difference_in_changes_between_members_as_percent_of_their_mean_size": 48.6}}}, {"quantity": "the largest rise on the whole way from the reactants to the products, any desorption included, in eV", "methods_and_checks": ["Plane-wave PAW DFT on slabs in the DFT code, with no zero-point terms. A learned potential proposed the structures, r²SCAN+rVV10 converged them, and any other method is a single point on those. Against seven measured activation energies of eliminations from silanes, halodisilanes and germanes in the gas, r²SCAN+rVV10 with zero-point terms was off by 0.18 eV on average (8%), and missed our mark on the changes between like reactions (0.28 eV off, or about 100% of their mean size). On those molecules ωB97M-V (7%) and CCSD(T) (5%) met our marks. Taking SiF₂, SiCl₂, GeCl₂ or GeBr₂ out of a whole dimer on a perfect (100) terrace needed about twice the energy that their measured desorption temperatures imply (2.1 eV or 93% more, for an assumed prefactor of 10¹⁴ per second), which missed our mark, so a real face probably loses them by another route. RPBE has no dispersion term, so can put a state that dispersion binds, as it does a large adsorbed molecule, far too high. The methods' agreement is therefore also counted without it."], "members": [{"member": "1 Ge", "note": "No path was found. Its layer is crowded, and the value includes that strain or its relief."}, {"member": "2 Ge", "note": "Its own record lists a doubt. Its layer is crowded, and the value includes that strain or its relief.", "r²SCAN+rVV10": 1.23, "HSE06-D3(BJ)": 1.46, "rev-vdW-DF2": 0.75, "RPBE": 0.16}, {"member": "3 Ge", "note": "Its own record lists a doubt. Its layer is crowded, and the value includes that strain or its relief.", "r²SCAN+rVV10": 1.33, "HSE06-D3(BJ)": 1.54, "rev-vdW-DF2": 0.85, "RPBE": 0.01}, {"member": "none", "note": "Its own record lists a doubt. Its layer is crowded, and the value includes that strain or its relief.", "r²SCAN+rVV10": 1.57, "HSE06-D3(BJ)": 1.76, "rev-vdW-DF2": 1.15, "RPBE": 0.53}], "agreement": {"margin": 0.03, "all methods but RPBE": {"on_each_member's_sign": {"agree": 3, "disagree": 0}, "on_each_pair's_order": {"agree": 3, "disagree": 0}}, "all methods": {"on_each_member's_sign": {"agree": 2, "disagree": 0, "too_close_to_tell": 1}, "on_each_pair's_order": {"agree": 2, "disagree": 1}}, "HSE06-D3(BJ) against r²SCAN+rVV10": {"on_each_member's_sign": {"agree": 3, "disagree": 0}, "on_each_pair's_order": {"agree": 3, "disagree": 0}, "mean_difference": 0.21, "mean_absolute_difference_as_percent_of_the_mean_size": 15.3, "mean_absolute_difference_in_changes_between_members_as_percent_of_their_mean_size": 11.8}, "rev-vdW-DF2 against r²SCAN+rVV10": {"on_each_member's_sign": {"agree": 3, "disagree": 0}, "on_each_pair's_order": {"agree": 3, "disagree": 0}, "mean_difference": -0.46, "mean_absolute_difference_as_percent_of_the_mean_size": 33.4, "mean_absolute_difference_in_changes_between_members_as_percent_of_their_mean_size": 17.6}, "RPBE against r²SCAN+rVV10": {"on_each_member's_sign": {"agree": 2, "disagree": 0, "too_close_to_tell": 1}, "on_each_pair's_order": {"agree": 2, "disagree": 1}, "mean_difference": -1.14, "mean_absolute_difference_as_percent_of_the_mean_size": 83.1, "mean_absolute_difference_in_changes_between_members_as_percent_of_their_mean_size": 82.4}}}, {"quantity": "the reaction energy, in eV", "methods_and_checks": ["Plane-wave PAW DFT on slabs in the DFT code, with no zero-point terms. A learned potential proposed the structures, r²SCAN+rVV10 converged them, and any other method is a single point on those. Against seven measured activation energies of eliminations from silanes, halodisilanes and germanes in the gas, r²SCAN+rVV10 with zero-point terms was off by 0.18 eV on average (8%), and missed our mark on the changes between like reactions (0.28 eV off, or about 100% of their mean size). On those molecules ωB97M-V (7%) and CCSD(T) (5%) met our marks. Taking SiF₂, SiCl₂, GeCl₂ or GeBr₂ out of a whole dimer on a perfect (100) terrace needed about twice the energy that their measured desorption temperatures imply (2.1 eV or 93% more, for an assumed prefactor of 10¹⁴ per second), which missed our mark, so a real face probably loses them by another route. RPBE has no dispersion term, so can put a state that dispersion binds, as it does a large adsorbed molecule, far too high. The methods' agreement is therefore also counted without it."], "members": [{"member": "1 Ge", "note": "Its own record lists a doubt. Its layer is crowded, and the value includes that strain or its relief.", "r²SCAN+rVV10": 1.46, "HSE06-D3(BJ)": 1.67, "rev-vdW-DF2": 1.03, "RPBE": -0.43}, {"member": "2 Ge", "note": "Its own record lists a doubt. Its layer is crowded, and the value includes that strain or its relief.", "r²SCAN+rVV10": 1.23, "HSE06-D3(BJ)": 1.46, "rev-vdW-DF2": 0.75, "RPBE": -0.77}, {"member": "3 Ge", "note": "Its own record lists a doubt. Its layer is crowded, and the value includes that strain or its relief.", "r²SCAN+rVV10": 1.33, "HSE06-D3(BJ)": 1.54, "rev-vdW-DF2": 0.85, "RPBE": -0.67}, {"member": "none", "note": "Its own record lists a doubt. Its layer is crowded, and the value includes that strain or its relief.", "r²SCAN+rVV10": 1.57, "HSE06-D3(BJ)": 1.76, "rev-vdW-DF2": 1.15, "RPBE": -0.36}], "agreement": {"margin": 0.03, "all methods but RPBE": {"on_each_member's_sign": {"agree": 4, "disagree": 0}, "on_each_pair's_order": {"agree": 6, "disagree": 0}}, "all methods": {"on_each_member's_sign": {"agree": 0, "disagree": 4}, "on_each_pair's_order": {"agree": 6, "disagree": 0}}, "HSE06-D3(BJ) against r²SCAN+rVV10": {"on_each_member's_sign": {"agree": 4, "disagree": 0}, "on_each_pair's_order": {"agree": 6, "disagree": 0}, "mean_difference": 0.21, "mean_absolute_difference_as_percent_of_the_mean_size": 15.0, "mean_absolute_difference_in_changes_between_members_as_percent_of_their_mean_size": 10.4}, "rev-vdW-DF2 against r²SCAN+rVV10": {"on_each_member's_sign": {"agree": 4, "disagree": 0}, "on_each_pair's_order": {"agree": 6, "disagree": 0}, "mean_difference": -0.453, "mean_absolute_difference_as_percent_of_the_mean_size": 32.4, "mean_absolute_difference_in_changes_between_members_as_percent_of_their_mean_size": 20.0}, "RPBE against r²SCAN+rVV10": {"on_each_member's_sign": {"agree": 0, "disagree": 4}, "on_each_pair's_order": {"agree": 6, "disagree": 0}, "mean_difference": -1.96, "mean_absolute_difference_as_percent_of_the_mean_size": 139.9, "mean_absolute_difference_in_changes_between_members_as_percent_of_their_mean_size": 34.8}}}]}